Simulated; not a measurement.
{"formula": "ScTiIn", "space_group": "Cmcm", "property": "altermagnetism and spin splitting", "method": {"name": "r²SCAN", "program": "dft", "known_error": "Its classing of a given order agreed with a second analysis for all 137 antiferromagnets in our tests, so it is as sure as the calculated order and structure."}, "notes": ["In the calculated order, spins are opposed in half of the Ti–Ti pairs at 2.97 Å and in all at 3.43 Å. The real crystal's pattern can be another.", "The remaining notes are on the crystal's structure and ground state.", "A non-collinear magnetic order, of which none was calculated, may be lower.", "r²SCAN can give a metal moments that are too large, or that the real one lacks, and can choose the wrong order."], "caution": "The crystal's structure or ground state is in some doubt; see the notes after the results.", "values": {"is_altermagnet": false, "largest_spin_moment_within_a_sphere_μB": 1.13}, "structure": {"cell": {"a": 3.426, "b": 15.218, "c": 4.809}, "sites": [["Sc", "4c", 0, 0.0759, 0.25], ["Ti", "4c", 0, 0.7388, 0.25], ["In", "4c", 0, 0.3924, 0.25]], "relaxed_in": "r²SCAN", "starting_structure": "a calculated one from the Alexandria database"}, "ground_state": {"method": "r²SCAN", "program": "dft", "energy_above_hull_meV_per_atom": 31, "magnetic_order": "antiferromagnetic"}, "notes_on_the_results": {"notes": ["It isn't an altermagnet, since a translation takes one spin's atoms to the other's, which makes the two spins' bands the same at every k-point. None of the orders that were searched is one.", "The remaining notes are on the crystal's structure and ground state.", "In its magnetic order, a distortion strains the crystal by up to 0.5% and shifts atoms by up to 0.06 Å, which is averaged out in the structure that is given."]}}